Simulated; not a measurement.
{"formula": "TlBiS2", "space_group": "R-3m", "property": "relaxed structure and ground state", "method": {"name": "PBE", "program": "dft", "in_general": "The crystal is relaxed with density functional theory in a plane-wave PAW code, using PBE, a GGA functional, with spin. DFT starts from a learned potential's guess (PET-MAD or PET-OMat) where that lies near the starting structure, and from the starting structure too where the guess goes far. A few collinear magnetic orders are tried wherever a moment survives, and the relaxation keeps the starting symmetry unless such an order lowers it. All this is at 0 K, for perfectly ordered crystals, without zero-point energy, spin–orbit coupling, a Hubbard U or long-range dispersion forces.", "caveats": ["Spin–orbit coupling, which is left out, may narrow or close this gap. In our tests on 266 insulators with bismuth, pooled over methods from PBE and r²SCAN to hybrids and G₀W₀, it took 0.45 eV off the gap in the median, and up to 1.7."]}, "structure": {"cell": {"a": 4.157, "c": 22.355}, "sites": [["Tl", "3a", 0, 0, 0], ["Bi", "3b", 0, 0, 0.5], ["S", "6c", 0, 0, 0.2368]], "relaxed_in": "PBE", "starting_structure": "a measured one from the Crystallography Open Database", "before_relaxation": {"space_group": "R-3m", "cell": {"a": 4.104, "c": 21.872}, "sites": [["Tl", "3a", 0, 0, 0], ["Bi", "3b", 0, 0, 0.5], ["S", "6c", 0, 0, 0.2376]]}}, "values": {"volume_Å3_per_atom": 27.88, "density_g_per_cm3": 7.11, "formation_energy_eV_per_atom": -0.427, "band_gap_eV": 0.5, "least_direct_gap_eV": 0.5, "magnetic_order": "none"}, "measured": ["Measured at 295 K: a = 4.104 Å and c = 21.872 Å (Teske and Bensch, Acta Crystallographica E, 2006; COD 2209681). The relaxed volume is 4.9% larger. In the measured cell, the relaxed fractional coordinates put every atom within 0.02 Å of its measured place."], "notes_on_the_results": {"notes": ["Relaxed TlBiS₂: space group R-3m, 4 atoms in the primitive cell, 27.88 Å³ per atom, 7.11 g/cm³", "Neighbours: Tl has 6 S at 3.23 Å [TlS₆ octahedron, angles 80 to 100°]. Bi has 6 S at 2.87 Å [BiS₆ octahedron]. S has 3 Bi at 2.87 Å and 3 Tl at 3.23 Å.", "Formation energy: −0.427 eV per atom, from hcp Tl (space group P6_3/mmc), rhombohedral Bi (space group R-3m) and orthorhombic S₈ (space group Fddd).", "Magnetism: no moments survive from a start with parallel spins.", "Band gap (PBE): 0.50 eV, direct, at Γ. Spin–orbit coupling, which is left out, may narrow or close this gap. In our tests on 266 insulators with bismuth, pooled over methods from PBE and r²SCAN to hybrids and G₀W₀, it took 0.45 eV off the gap in the median, and up to 1.7."]}, "run_times": {"this_calculation": ["PBE single point (4 atoms, 100 k-points, spin-polarised): 3 s on 4 vCPUs (AMD EPYC).", "PBE relaxation, 2 runs (4 atoms): 4 s (196 k-points, 6 steps) and 5 s (392 k-points, 5 steps) on 4 vCPUs (AMD EPYC).", "PBE single point with band energies, 2 runs (4 atoms, 242 k-points): 3 s (bands at 14 k-points) and 4 s (bands at 150 k-points) on 4 vCPUs (AMD EPYC).", "Together these used 76 vCPU-seconds."]}}